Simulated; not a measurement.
{"formula": "Tl2ZnFeF6", "space_group": "Immm", "property": "magnetic ground state among collinear orders", "method": {"name": "r²SCAN+U (U = 2.5 eV on Fe)", "program": "dft", "known_error": "On oxides and halides with a U in our tests, it told rightly whether a magnet has a net moment or is an antiferromagnet in 158 of 184, missed measured ordered moments by 0.3 μB on average, and gave an order to 10 of 11 that really have none. Its competing phases and elements may have used any of our builds. Put on one zero, their energies agreed within 0.13 meV per atom in nine of ten, but about one magnetic run in fifty ended in another state."}, "notes": ["The moments are spins alone, and a site's is that within a sphere whose radius is about 0.4 of its atom's shortest bond.", "The values with spin–orbit coupling rest on a further run, with no atom moved and the spins started along c. All the others leave it out.", "In our tests on five chlorides and bromides, the gap in r²SCAN with a U was up to 1.5 eV too narrow. We have tested no fluoride, whose gap may be several eV too narrow.", "With spin–orbit coupling a gap in r²SCAN+U is usually too narrow, so it needn't be nearer the real one than the gap without."], "caution": "Some of these results are doubtful; see the notes after them.", "structure": {"cell": {"a": 5.802, "b": 5.902, "c": 8.362}, "sites": [["Tl", "4i", 0, 0, 0.2519], ["Zn", "2b", 0, 0.5, 0.5], ["Fe", "2d", 0.5, 0, 0.5], ["F", "4j", 0.5, 0, 0.2436], ["F", "8n", 0.2476, 0.2457, 0]], "relaxed_in": "r²SCAN+U (U = 2.5 eV on Fe)", "starting_structure": "a calculated one from the Alexandria database"}, "values": {"magnetic_order": "antiferromagnetic", "kind_of_order_is_decided_in_this_method": true, "net_moment_μB_per_formula_unit": 0.0, "site_moments_μB": {"Fe": [3.5, -3.5]}, "with_spin_orbit": {"sizes_of_spin_moments_μB": {"Fe": 3.5}}, "without_it_on_the_same_k_points": {"sizes_of_spin_moments_μB": {"Fe": 3.5}}, "list_of_orders": [{"order": "the ground state's order (spins opposed in all of the Fe–Fe pairs at 5.80 Å, half at 5.88 Å and all at 5.90 Å)", "energy_meV_per_magnetic_atom": -2.5}, {"order": "spins opposed in none of the Fe–Fe pairs at 5.80 Å, all at 5.88 Å and none at 5.90 Å", "energy_meV_per_magnetic_atom": -2.4}, {"order": "spins opposed in none of the Fe–Fe pairs at 5.80 Å, half at 5.88 Å and all at 5.90 Å", "energy_meV_per_magnetic_atom": -1.8}, {"order": "spins opposed in all of the Fe–Fe pairs at 5.80 Å, half at 5.88 Å and none at 5.90 Å", "energy_meV_per_magnetic_atom": -1.7}, {"order": "parallel spins", "energy_meV_per_magnetic_atom": 0}]}, "ground_state": {"method": "r²SCAN+U", "program": "dft", "energy_above_hull_meV_per_atom": 0}, "notes_on_the_results": {"notes": ["By their coarse meshes of k-points, the list's energies can be several meV off.", "Spins are opposed in all of the Fe–Fe pairs at 5.80 Å and in half at 5.88 Å. The spins form alternating (110) layers, 4.1 Å apart.", "This is the lowest state found from six collinear starts. The list's distances and energies, per Fe, are from rougher runs with fewer k-points, on the structure relaxed from parallel spins. With the full k-points, and relaxed only where that promised a gain, this state lies 2.5 meV per Fe below parallel spins. Relaxing this order promised next to no gain, so its structure is the one to which the parallel start relaxed. The list leaves out the state without moments, which lies at +2254.", "The electrons with a U may settle in several states, and this is the lowest that a search found in this cell."]}}